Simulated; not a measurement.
{"formula": "Sr5Ag", "space_group": "P4/mmm", "property": "relaxed structure and formation energy", "method": {"name": "r²SCAN", "program": "dft", "known_error": "On alloys and other crystals with few anions or none in our tests, it missed measured formation enthalpies by 0.05 eV per atom and volumes by 1.5% on average. Its competing phases and elements may have used any of our builds. Put on one zero, their energies agreed within 0.13 meV per atom in nine of ten, but about one magnetic run in fifty ended in another state."}, "notes": ["A learned potential took the relaxation's first steps, and DFT finished it. No distortion of lower symmetry was looked for, except any that an order of spins or orbitals brings, so the crystal may be unstable against one.", "In our tests the cohesive energies of 22 transition metals missed by 0.4 eV per atom on average, and a compound carries its elements' errors in proportion.", "The states at the Fermi level are averaged over about 0.1 eV.", "A label such as Sr1 counts that element's sites, in the structure's order."], "structure": {"cell": {"a": 4.04, "c": 17.069}, "sites": [["Sr", "1a", 0, 0, 0], ["Sr", "2g", 0, 0, 0.3911], ["Sr", "2h", 0.5, 0.5, 0.1952], ["Ag", "1d", 0.5, 0.5, 0.5]], "relaxed_in": "r²SCAN", "before_relaxation": {"source": "a calculated one from the Alexandria database", "space_group": "P4/mmm", "cell": {"a": 4.102, "c": 16.355}, "sites": [["Sr", "1a", 0, 0, 0], ["Sr", "2g", 0, 0, 0.386], ["Sr", "2h", 0.5, 0.5, 0.1926], ["Ag", "1d", 0.5, 0.5, 0.5]]}}, "values": {"formation_energy_eV_per_atom": null, "cohesive_energy_eV_per_atom": 2.06, "band_gap_eV": 0.0, "states_at_fermi_level_per_eV_per_atom": 0.35, "unenhanced_sommerfeld_coefficient_mJ_per_K2_per_mol_of_atoms": 0.84, "density_g_per_cm3": 3.25, "volume_Å3_per_atom": 46.44, "magnetic_order": "antiferromagnetic", "kind_of_order_is_decided_in_this_method": true, "net_moment_μB_per_formula_unit": 0.0, "dimensions_of_bonding": 3, "is_polar": false, "nearest_neighbours_Å": {"Sr–Ag": 3.41, "Sr–Sr": 3.72}, "neighbours": {"Sr1": "12 Sr (4 at 4.04 and 8 at 4.39 Å) [cuboctahedron]", "Sr2": "4 Ag at 3.41 Å and 9 Sr (1 at 3.72, 4 at 4.04 and 4 at 4.40 Å)", "Sr3": "12 Sr (4 at 4.04, 4 at 4.39 and 4 at 4.40 Å) [cuboctahedron]", "Ag": "8 Sr at 3.41 Å [cube]"}, "energy_above_hull_meV_per_atom": null}, "notes_on_the_results": {"notes": ["The energy above the hull has no value, since the competing phases weren't searched for spins that no one atom holds, which could lower them too. Nor were the elements, so the formation energy, which such spins could change by much of its size, has no value either.", "The spin density's absolute value adds up to 2.33 μB per formula unit, and the moments within atomic spheres, without their signs, to 0.05. Before it's relaxed, this state lies 19.1 meV per atom below the one without spin. DFT often gives a metal weak moments that the real one lacks, so this one's may not be real."]}, "run_times": {"relaxation_and_ground_state": ["The learned potential PET-MAD, first guess at the structure, which DFT may not use (6 atoms): 14 s on 4 vCPUs (AMD EPYC).", "r²SCAN single point, 3 runs (6 atoms): from 9 s (144 k-points, light settings) to 31 s (144 k-points, spin-polarised, light settings) on 4 vCPUs (Intel Xeon), summing to 70 s.", "r²SCAN relaxation, 2 runs (6 atoms): 5 s (243 k-points, 5 steps) and 10 s (288 k-points, 4 steps) on 16 vCPUs.", "r²SCAN single point, 17 runs: from 7 s (6 atoms, 128 k-points, light settings) to 3.8 min (12 atoms, 64 k-points, spin-polarised, light settings) on 4 vCPUs (Intel Xeon), summing to 16 min.", "r²SCAN relaxation, 2 runs (6 atoms, spin-polarised): 1.8 min (288 k-points, 4 steps) and 2.5 min (243 k-points, 5 steps) on 4 vCPUs (Intel Xeon).", "r²SCAN single point with band energies (6 atoms, 288 k-points, bands at 103 k-points, spin-polarised): 81 s on 4 vCPUs (Intel Xeon).", "Together these used 98 vCPU-minutes."]}}